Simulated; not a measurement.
{"formula": "FeOCl", "space_group": "Pmmn", "property": "relaxed structure and ground state", "method": {"name": "B3LYP", "program": "dft", "in_general": "The crystal is relaxed with density functional theory in a plane-wave PAW code, using B3LYP, a hybrid functional that was fitted to molecules, with a fifth of exact exchange, with spin. DFT starts from a learned potential's guess (PET-MAD or PET-OMat) where that lies near the starting structure, and from the starting structure too where the guess goes far. A few collinear magnetic orders are tried wherever a moment survives, and the relaxation keeps the starting symmetry unless such an order lowers it. All this is at 0 K, for perfectly ordered crystals, without zero-point energy, spin–orbit coupling, a Hubbard U or long-range dispersion forces. Here r²SCAN relaxes each crystal first and searches its magnetic orders. B3LYP then relaxes it again on a coarser k-mesh, and its energy is corrected to the usual mesh by the change that r²SCAN shows between the two. In HSE06, where we tested it, that leaves an error of about 2 meV per atom in an insulator, and up to 20 in a metal. Where both functionals give a crystal no moments and a gap of over 0.15 eV, and r²SCAN shows that the coarser mesh displaces its structure, that is corrected in the same way."}, "caution": "Some of these results are doubtful; see the notes after them.", "values": {"volume_Å3_per_atom": 23.39, "density_g_per_cm3": 2.54, "formation_energy_eV_per_atom": -1.484, "band_gap_eV": 3.16, "least_direct_gap_eV": 3.26, "magnetic_order": "antiferromagnetic", "net_spin_moment_μB_per_formula_unit": 0.0, "largest_atomic_spin_moment_μB": 3.87}, "structure": {"origin_choice": 2, "cell": {"a": 3.364, "b": 3.778, "c": 11.044}, "sites": [["Fe", "2a", 0.25, 0.25, 0.0832], ["O", "2b", 0.25, 0.75, 0.033], ["Cl", "2b", 0.25, 0.75, 0.7617]], "relaxed_in": "B3LYP", "starting_structure": "a measured one from the Crystallography Open Database", "before_relaxation": {"space_group": "Pmmn", "origin_choice": 2, "cell": {"a": 3.302, "b": 3.78, "c": 7.917}, "sites": [["Fe", "2a", 0.25, 0.25, 0.1157], ["O", "2b", 0.25, 0.75, 0.0483], ["Cl", "2b", 0.25, 0.75, 0.67]]}}, "measured": ["Measured at an unlisted temperature: a = 3.302 Å, b = 3.780 Å and c = 7.917 Å (Lind, Acta Crystallographica B 26, 1058, 1970; COD 2106381). The relaxed volume is 42.0% larger. In the measured cell, the relaxed fractional coordinates put every atom within 0.73 Å of its measured place."], "notes_on_the_results": {"notes": ["Relaxed FeOCl: space group Pmmn, 6 atoms in the primitive cell, 23.39 Å³ per atom, 2.54 g/cm³", "Neighbours: Fe has 4 O (2 at 1.97 and 2 at 2.12 Å) and 2 Cl at 2.40 Å [FeO₄Cl₂ octahedron, angles 80 to 105°]. O has 4 Fe (2 at 1.97 and 2 at 2.12 Å). Cl has 2 Fe at 2.40 Å (89° apart). The shortest Fe–Fe distance is 3.13 Å.", "The strongest bonds, judged by their lengths, form layers, and the shortest contact between those is Cl–Cl at 6.31 Å.", "Formation energy: −1.484 eV per atom, from ferromagnetic bcc Fe (space group Im-3m), O₂ molecules and Cl₂ molecules.", "Magnetism: antiferromagnetic, with no net moment. Spins are opposed in half of the Fe–Fe pairs at 3.13 Å and in all at 3.36 Å. The spins form alternating (110) layers, 2.5 Å apart. The pairs that O bridges at over 140° are Fe–O–Fe at 3.78 Å (147°), all opposed. The moments within atomic spheres, whose radii are about 0.4 of each atom's shortest bond and so grow with it, are Fe ±3.87 μB. r²SCAN searched the magnetic orders from nine collinear starts, and its best with opposed spins was then relaxed in B3LYP, as were parallel spins. In B3LYP it lies 113 meV per Fe below them, give or take 12 on these k-meshes. So that difference isn't given as the energy between orders. In r²SCAN itself, the best order with opposed spins lies 176 meV per Fe below parallel spins.", "This order strains the crystal by up to 0.5%, which is averaged out in the structure above.", "r²SCAN had relaxed the crystal to 16.88 Å³ per atom.", "Band gap (B3LYP): 3.16 eV, indirect. The least direct gap is 3.26 eV. That is in the zone of the magnetic cell, which is twice as large as the crystal's primitive cell and folds its bands. On this structure r²SCAN's gap is 1.38 eV, and its least direct gap is 1.48 eV."], "on_the_method": {"caveats": ["Its layers, chains or molecules are all but unbound in this functional, so its volume probably depends on where the relaxation stopped."]}}, "run_times": {"this_calculation": ["r²SCAN single point, 17 runs: from 3 s (6 atoms, 120 k-points, light settings) to 66 s (12 atoms, 72 k-points, spin-polarised, light settings) on 4 vCPUs, summing to 6.4 min.", "r²SCAN single point, 2 runs (spin-polarised): 7 s (12 atoms, 144 k-points) and 19 s (24 atoms, 32 k-points, light settings) on 16 vCPUs.", "r²SCAN relaxation (6 atoms, 180 k-points, spin-polarised, 11 steps): 83 s on 4 vCPUs (Intel Xeon).", "r²SCAN relaxation, 5 runs (spin-polarised): from 19 s (12 atoms, 192 k-points, 2 steps) to 1.9 min (12 atoms, 40 k-points, 14 steps) on 16 vCPUs (Intel Xeon), summing to 4.5 min.", "B3LYP single point, 4 runs (spin-polarised): from 23 s (6 atoms, 64 k-points) to 88 s (12 atoms, 32 k-points) on 16 vCPUs, summing to 3.9 min.", "PBEsol+U single point, 2 runs (spin-polarised): 3 s (12 atoms, 12 k-points) and 3 s (6 atoms, 30 k-points) on 4 vCPUs (Intel Xeon).", "B3LYP relaxation, 4 runs (spin-polarised): from 57 s (6 atoms, 36 k-points, 2 steps) to 60 min (12 atoms, 32 k-points, 27 steps) on 16 vCPUs, summing to 83 min.", "r²SCAN single point with band energies, 3 runs (12 atoms, 144 k-points, spin-polarised): from 14 s (bands at 27 k-points) to 20 s (bands at 90 k-points) on 16 vCPUs, summing to 49 s.", "B3LYP single point with band energies (12 atoms, 24 k-points, bands at 5 k-points, spin-polarised): 4.2 min on 16 vCPUs (AMD EPYC).", "Together these used 26 vCPU-hours."]}}